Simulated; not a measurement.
{"formula": "C9H13Cl3N2O", "space_group": "P-1", "property": "orbital make-up of the electronic states", "method": {"name": "r²SCAN+rVV10, with Löwdin's projections of the states", "program": "our DFT code", "known_error": "In our tests on 61 crystals, our DFT code and VASP agreed within 0.05 eV on a centre and 1 point on a share nine times in ten, but another choice of orbitals often changes a share by 10 to 60% of itself, and typically moves a centre by 0.1 eV, or by 0.3 for an early metal's d and 0.7 for a metal's p."}, "notes": ["Our DFT code projects the states on free atoms' orbitals, made orthogonal by Löwdin's method, and our own script averages over energy, so counts and shares are approximate.", "A shell's centre is the mean energy of the middle 80% of its filled states, over all its element's atoms, and its marks are the means around their 10% and 90% points. Its count includes its share of the bonds, so a formally empty shell has one too.", "Energies are from the valence-band top, and states are counted down to −12 eV. A shell may have gaps between its marks, so its centre is a mean and needn't be a level. Weight in a distant band can pull a mark far out, and the centre too.", "The shares of the highest filled and the lowest empty state are means over any states that are degenerate with them. Those within 0.3 eV can differ, since a flatter band nearby can outweigh that state.", "The rest of the states lies in shells that aren't named, such as most elements' outer s, or in no orbital, as between the atoms.", "The remaining notes are on the crystal's structure and ground state.", "In a crystal of molecules, the gap in r²SCAN+rVV10 was typically 35 to 45% narrower than by G₀W₀ in our tests."], "caution": "Some of these results are doubtful; see the notes after them.", "structure": {"cell": {"a": 7.462, "b": 8.761, "c": 10.872, "alpha": 106.9, "beta": 105.29, "gamma": 104.75}, "sites": [["C", "2i", 0.0016, 0.2425, 0.0277], ["C", "2i", 0.029, 0.8663, 0.7683], ["C", "2i", 0.1426, 0.2716, 0.2547], ["C", "2i", 0.1691, 0.8928, 1.0009], ["C", "2i", 0.182, 0.9485, 0.8945], ["C", "2i", 0.23, 0.5412, 0.69], ["C", "2i", 0.3327, 0.4222, 0.7239], ["C", "2i", 0.3428, 0.7776, 0.4342], ["C", "2i", 0.4588, 0.7412, 0.3411], ["H", "2i", 0.1238, 0.4822, 0.5837], ["H", "2i", 0.1495, 0.5705, 0.7588], ["H", "2i", 0.2261, 0.302, 0.7111], ["H", "2i", 0.2266, 0.6605, 0.4173], ["H", "2i", 0.3111, 0.0544, 0.9119], ["H", "2i", 0.2721, 0.8662, 0.4119], ["H", "2i", 0.3376, 0.6612, 0.7035], ["H", "2i", 0.3503, 0.3329, 0.5288], ["H", "2i", 0.361, 0.6826, 0.2327], ["H", "2i", 0.4406, 0.4805, 0.8297], ["H", "2i", 0.425, 0.1425, 0.6434], ["H", "2i", 0.4401, 0.8343, 0.5429], ["H", "2i", 0.4475, 0.5077, 0.3568], ["O", "2i", 0.2879, 0.3493, 0.3695], ["N", "2i", 0.1489, 0.3206, 0.1478], ["N", "2i", 0.4434, 0.3796, 0.632], ["Cl", "2i", 0.0313, 0.315, 0.8983], ["Cl", "2i", 0.04, 0.9261, 0.6308], ["Cl", "2i", 0.3591, 0.9945, 0.1611]], "relaxed_in": "r²SCAN+rVV10", "starting_structure": "a measured one from the Crystallography Open Database"}, "values": {"filled_shells": {"C 2p": {"electrons_per_atom": 2.7, "centre_eV": -5.57, "lower_mark_eV": -9.6, "upper_mark_eV": -2.4}, "H 1s": {"electrons_per_atom": 0.7, "centre_eV": -5.87, "lower_mark_eV": -11.0, "upper_mark_eV": -3.6}, "O 2p": {"electrons_per_atom": 4.7, "centre_eV": -3.31, "lower_mark_eV": -7.3, "upper_mark_eV": -0.7}, "N 2p": {"electrons_per_atom": 3.7, "centre_eV": -5.74, "lower_mark_eV": -10.7, "upper_mark_eV": -1.5}, "Cl 3p": {"electrons_per_atom": 5.1, "centre_eV": -3.72, "lower_mark_eV": -7.0, "upper_mark_eV": -1.9}}, "shares_within_0.3_eV_of_the_valence_band_top_percent": {"C 2p": 50, "O 2p": 22, "Cl 3p": 20, "N 2p": 6, "the rest": 2}, "shares_within_0.3_eV_of_the_conduction_band_bottom_percent": {"C 2p": 67, "N 2p": 20, "Cl 3p": 4, "O 2p": 1, "H 1s": 1, "the rest": 8}, "shares_of_the_highest_filled_state_percent": {"C 2p": 49, "Cl 3p": 22, "O 2p": 20, "N 2p": 7, "the rest": 2}, "shares_of_the_lowest_empty_state_percent": {"C 2p": 66, "N 2p": 21, "Cl 3p": 4, "H 1s": 1, "O 2p": 1, "the rest": 7}}, "ground_state": {"method": "r²SCAN+rVV10", "program": "our DFT code", "energy_above_hull_meV_per_atom": 263, "magnetic_order": "none"}, "notes_on_the_results": {"notes": ["What a shell has below the lowest energy that is counted, as in the 2s bands of N, O and F, is left out, so its count can be short. That limit may run through a band here, so the marks and centres of H 1s and N 2p may depend on it.", "The remaining notes are on the crystal's structure and ground state.", "Its volume ends 6% smaller than in the measured structure from which it began. The calculation leaves out thermal and zero-point expansion."]}, "run_times": {"this_property": ["Our DFT code, r²SCAN+rVV10 single point with density of states (56 atoms, 48 k-points, 378-point k-mesh for the density of states): 3.5 min on 16 vCPUs (Intel Xeon)."]}}